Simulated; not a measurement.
{"formula": "C12H18FeO6Sn", "space_group": "P-1", "property": "Mössbauer parameters", "of": {"nucleus": "57Fe"}, "method": {"name": "r²SCAN+rVV10", "program": "dft", "known_error": "In our tests its isomer shifts missed 37 measured ones by 0.07 mm/s on average, and its splittings were typically a quarter off, but far more in FeSi, FeP and FeSe and where d orbitals are nearly degenerate."}, "notes": ["The parameters are for atoms at rest. Velocities are for the γ ray of 14.41 keV. The splitting has the sign of eQVzz, for the excited level's tabulated quadrupole moment Q of +160 mb (Stone, IAEA, INDC(NDS)-0833, 2021).", "The isomer shift is against α-iron, at room temperature, from the density at the nucleus by a straight line that is fitted to the measured shifts of 37 sites.", "Spin–orbit coupling is left out, which can move the gradients at and beside Sn. In our tests it moved some heavy elements' by next to nothing, and Bi's in Bi₂Se₃ by over half.", "The remaining notes are on the crystal's structure and ground state.", "In a crystal of molecules, the gap in r²SCAN+rVV10 was typically 35 to 45% narrower than by G₀W₀ in our tests."], "caution": "The crystal's structure or ground state is in some doubt; see the notes after the results.", "structure": {"cell": {"a": 8.702, "b": 10.177, "c": 10.378, "alpha": 108.31, "beta": 92.34, "gamma": 114.44}, "sites": [["Fe", "2i", 0.0056, 0.3813, 0.2042], ["Sn", "2i", 0.0769, 0.1609, 0.1437], ["H", "2i", 0.1352, 0.1458, 0.4727], ["H", "2i", 0.1366, 0.1345, 0.7175], ["H", "2i", 0.1654, 0.9646, 0.6849], ["H", "2i", 0.215, 0.3268, 0.45], ["H", "2i", 0.285, 0.9754, 0.3976], ["H", "2i", 0.2725, 0.3563, 0.9503], ["H", "2i", 0.3333, 0.3015, 0.5736], ["H", "2i", 0.3398, 0.1386, 0.6968], ["H", "2i", 0.3357, 0.9424, 0.8717], ["H", "2i", 0.4021, 0.3418, 0.0783], ["H", "2i", 0.4604, 0.0314, 0.313], ["H", "2i", 0.4137, 0.0893, 0.0383], ["H", "2i", 0.4882, 0.1312, 0.4927], ["H", "2i", 0.4047, 0.6133, 0.5488], ["H", "2i", 0.4644, 0.4075, 0.332], ["H", "2i", 0.4745, 0.3605, 0.9262], ["H", "2i", 0.435, 0.7146, 0.7283], ["H", "2i", 0.5169, 0.1208, 0.899], ["C", "2i", 0.0656, 0.476, 0.7608], ["C", "2i", 0.0771, 0.6686, 0.6558], ["C", "2i", 0.1011, 0.6976, 0.9714], ["C", "2i", 0.2249, 0.5159, 0.2434], ["C", "2i", 0.2254, 0.0902, 0.7389], ["C", "2i", 0.2514, 0.2435, 0.4708], ["C", "2i", 0.2766, 0.134, 0.8936], ["C", "2i", 0.3451, 0.188, 0.3619], ["C", "2i", 0.398, 0.0744, 0.3936], ["C", "2i", 0.36, 0.3087, 0.967], ["C", "2i", 0.393, 0.0675, 0.9277], ["C", "2i", 0.5019, 0.3251, 0.3536], ["O", "2i", 0.1149, 0.384, 0.7384], ["O", "2i", 0.1166, 0.0691, 0.9442], ["O", "2i", 0.1293, 0.6934, 0.5611], ["O", "2i", 0.1695, 0.7401, 0.0844], ["O", "2i", 0.2319, 0.1025, 0.2282], ["O", "2i", 0.366, 0.6102, 0.2704]], "relaxed_in": "r²SCAN+rVV10", "starting_structure": "a measured one from the Crystallography Open Database"}, "values": {"sites": {"Fe": {"isomer_shift_mm_per_s": -0.29, "quadrupole_splitting_mm_per_s": 2.47, "Vzz_1e21_V_per_m2": 14.8, "asymmetry": 0.16, "Vzz_axis": "towards a neighbouring C"}}}, "ground_state": {"method": "r²SCAN+rVV10", "program": "dft", "energy_above_hull_meV_per_atom": 180, "magnetic_order": "none"}, "notes_on_the_results": {"notes": ["By Löwdin's projections, Fe's d orbitals hold 6.96 electrons, and dxy + dx²−y² − (dxz + dyz)/2 − dz² is +0.31, with z along the axis of Vzz. These counts move charge from anions to cations, so they compare only between sites with like neighbours, and to about 0.03 electron. A positive imbalance makes Vzz more positive, but uneven p orbitals, which aren't counted, often outweigh it.", "The remaining notes are on the crystal's structure and ground state.", "The crystal's relaxation moved far from the starting structure.", "Its volume ends 8% smaller than in the measured structure from which it began. The calculation leaves out thermal and zero-point expansion."]}, "run_times": {"this_property": ["r²SCAN+rVV10 single point with electric field gradients (76 atoms, 60 k-points): 51 s on 16 vCPUs (Intel Xeon).", "r²SCAN+rVV10 single point (76 atoms, 60 k-points): 67 s on 16 vCPUs (Intel Xeon).", "Together these used 31 vCPU-minutes."]}}